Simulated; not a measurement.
{"formula": "Mo3Cr5", "space_group": "Cmmm", "property": "Bader charges", "method": {"name": "r²SCAN, with Bader's analysis of the density", "program": "our DFT code", "known_error": "In our tests on over 100 crystals, our DFT code's and VASP's mean charges of an element differed by 0.01 e in the median, and by about 0.3 e at most, in perchlorates, where our DFT code's match a calculation with all the electrons."}, "notes": ["Sites are numbered by element in the order of the structure's list, and are given only where an element's atoms differ by 0.05 e or more.", "A Bader charge is not an oxidation state: in a salt it's usually smaller, and in an alloy it also counts how the atoms share the space.", "Our own script averages the atoms' charges, and gives any maximum of the density on a bond between two like atoms of a non-metal or metalloid to those atoms.", "Electrons between the atoms, as in an electride, count as an atom's unless the density has a maximum there.", "The remaining notes are on the crystal's structure and ground state.", "r²SCAN puts the magnetic metals Cr, Fe and Co too low in energy beside many of their compounds, so one that has been made can seem unstable, most of all where that element is among its competing phases.", "r²SCAN can give a metal moments that are too large, or that the real one lacks, and can choose the wrong order.", "r²SCAN's large moments on Cr made several metals' volumes over 5% too large in our tests."], "structure": {"cell": {"a": 3.069, "b": 4.316, "c": 17.213}, "sites": [["Mo", "2a", 0, 0, 0], ["Mo", "4l", 0, 0.5, 0.1319], ["Cr", "2d", 0, 0, 0.5], ["Cr", "4k", 0, 0, 0.2593], ["Cr", "4l", 0, 0.5, 0.3795]], "relaxed_in": "r²SCAN", "starting_structure": "a calculated one from the Alexandria database"}, "values": {"mean_charges_e": {"Mo": -0.08, "Cr": 0.05}, "charges_of_unlike_sites_e": {"Mo1": 0.01, "Mo2": -0.12, "Cr1": 0.0, "Cr2": 0.11, "Cr3": 0.0}, "mean_basin_volumes_Å3": {"Mo": 15.5, "Cr": 13.5}}, "ground_state": {"method": "r²SCAN", "program": "our DFT code", "energy_above_hull_meV_per_atom": 64, "magnetic_order": "antiferromagnetic"}, "run_times": {"this_property": ["Our DFT code, r²SCAN single point with Bader charges (16 atoms, 352 k-points, spin-polarised): 68 s on 16 vCPUs (Intel Xeon)."]}}